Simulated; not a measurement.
{"formula": "HfB2", "space_group": "P6/mmm", "property": "vacancy", "of": {"defect": "B vacancy", "charge": 0}, "method": {"name": "r²SCAN supercell, relaxed in a fixed cell", "program": "dft", "known_error": "In 25 pure metals the vacancy's energy was 0.3 eV from the measured one on average and up to 1.1 eV off; no alloy or metallic compound was checked, and of magnetic compounds only two oxides, whose O vacancies were 0.3 and 0.9 eV too high."}, "notes": ["It is in a supercell of 81 atoms that repeats every 9.4 Å.", "Its cell was run without spin, so no moment was looked for. The defect shifts the Fermi level of so small a cell, so the energy can lie 0.5 eV above a lone defect's.", "In the compound the chemical potential of B is at most its element's, and wherever it is lower, the vacancy costs less by as much.", "The values leave out spin–orbit coupling."], "structure": {"cell": {"a": 3.136, "c": 3.479}, "sites": [["Hf", "1a", 0, 0, 0], ["B", "2d", "1/3", "2/3", 0.5]], "relaxed_in": "r²SCAN", "starting_structure": "a measured one from the Crystallography Open Database"}, "values": {"formation_energy_with_its_atom_put_in_its_element_eV": 3.1, "the_same_with_no_atom_moved_eV": 3.26, "element_as": "α-rhombohedral B (space group R-3m)", "change_of_net_moment_muB": null}, "ground_state": {"method": "r²SCAN", "program": "dft", "energy_above_hull_meV_per_atom": 0, "magnetic_order": "none"}, "notes_on_the_results": {"notes": ["Relaxing moves the nearest atoms: 3 B by 0.06 Å outwards on average.", "A learned potential (PET-OMat) gave DFT its first guess, and found no other low minimum by pushing the atoms around this vacancy."]}, "run_times": {"this_property": ["The learned potential PET-OMat, relaxations of a supercell with a vacancy (80 atoms, 1 defect position): 34 s on 16 vCPUs (AMD EPYC).", "r²SCAN relaxation in a fixed cell, 2 runs (3×3×3 k-mesh, 4 steps): 2.1 min (80 atoms) and 2.5 min (81 atoms) on 16 vCPUs (AMD EPYC).", "r²SCAN single point, 2 runs (3 atoms): 2 s (9×9×9 k-mesh) and 5 s (18×18×18 k-mesh) on 4 vCPUs (Intel Xeon).", "r²SCAN single point, 2 runs (80 atoms): 32 s (3×3×3 k-mesh) and 2.6 min (6×6×6 k-mesh) on 16 vCPUs (AMD EPYC).", "Together these used 2.2 vCPU-hours.", "Its runs, timed or not, include those on the perfect crystal, but not any shared ones behind its element's energy."]}}